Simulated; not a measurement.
{"formula": "TiNi9Zn2", "space_group": "P4/mmm", "property": "electric field gradients and quadrupole couplings", "method": {"name": "r²SCAN", "program": "our DFT code", "known_error": "In our tests on 74 crystals, none a known magnet or with a U, 83 quadrupole couplings lay typically 10% from the measured ones, but small ones can be far off, and in four salts with nearly degenerate d orbitals Fe's Mössbauer splittings were mostly 1.6 to 3 times too large."}, "notes": ["The gradients are for atoms at rest. Vzz is the tensor's principal value of largest size. A coupling is the size of eQVzz/h, for the isotope's tabulated quadrupole moment Q (Stone, IAEA, INDC(NDS)-0833, 2021). A site's number counts its element's sites in the structure's order.", "The gradient at Ni1, Ni2, Ni3 and Ni4 is less sure than the known error says. In our repeats of gradients over 0.3 × 10²¹ V/m² that passed our other checks, our DFT code's and VASP's sizes differed by over a quarter at 17 of 48 sites of Ni and 12 of 44 of Ir, against 4% of all others.", "The gradients are those of the magnetic state, whose order, uneven filling of the orbitals or slight distortion can give a site a gradient or an asymmetry that the structure's symmetry forbids. Where it makes a site's atoms differ, the largest is given. An NQR line leaves out the hyperfine field of that order, which would split it.", "The remaining notes are on the crystal's structure and ground state.", "r²SCAN can give a metal moments that are too large, or that the real one lacks, and can choose the wrong order."], "caution": "Some of these results are doubtful; see the notes after them.", "values": {"sites": {"Ti": {"Vzz_1e21_V_per_m2": 0.14, "asymmetry": 0.0, "isotope": "49Ti", "quadrupole_coupling_size_MHz": 0.838, "highest_NQR_line_MHz": 0.18}, "Ni1": {"Vzz_1e21_V_per_m2": -4.04, "asymmetry": 0.0, "isotope": "61Ni", "quadrupole_coupling_size_MHz": 15.8, "highest_NQR_line_MHz": 7.92}, "Ni2": {"Vzz_1e21_V_per_m2": -0.66, "asymmetry": 0.79, "isotope": "61Ni", "quadrupole_coupling_size_MHz": 2.6, "highest_NQR_line_MHz": 1.43}, "Ni3": {"Vzz_1e21_V_per_m2": 0.34, "asymmetry": 0.0, "isotope": "61Ni", "quadrupole_coupling_size_MHz": 1.33, "highest_NQR_line_MHz": 0.665}, "Ni4": {"Vzz_1e21_V_per_m2": -1.3, "asymmetry": 0.35, "isotope": "61Ni", "quadrupole_coupling_size_MHz": 5.1, "highest_NQR_line_MHz": 2.6}, "Zn": {"Vzz_1e21_V_per_m2": 0.19, "asymmetry": 0.0, "Vzz_axis": "along c", "isotope": "67Zn", "quadrupole_coupling_size_MHz": 0.568, "highest_NQR_line_MHz": 0.17}}}, "structure": {"cell": {"a": 3.551, "c": 10.6}, "sites": [["Ti", "1a", 0, 0, 0], ["Ni", "1c", 0.5, 0.5, 0], ["Ni", "2e", 0, 0.5, 0.5], ["Ni", "2h", 0.5, 0.5, 0.3337], ["Ni", "4i", 0, 0.5, 0.1685], ["Zn", "2g", 0, 0, 0.3357]], "relaxed_in": "r²SCAN", "starting_structure": "a calculated one from the Alexandria database"}, "ground_state": {"method": "r²SCAN", "program": "our DFT code", "energy_above_hull_meV_per_atom": 6, "magnetic_order": "ferromagnetic", "kind_of_order_is_decided_in_this_method": false}, "notes_on_the_results": {"notes": ["At Ti, Ni1, Ni2, Ni3 and Ni4, a coarser mesh of k-points may change the gradient by up to a quarter, or by 0.04 × 10²¹ V/m² where it is small.", "The remaining notes are on the crystal's structure and ground state.", "The magnetic order is undecided, since the lowest states are too close to rank with confidence."]}, "run_times": {"this_property": ["Our DFT code, r²SCAN single point with electric field gradients, 2 runs (12 atoms, spin-polarised): 45 s (726 k-points) and 70 s (1,352 k-points) on 16 vCPUs (AMD EPYC)."]}}